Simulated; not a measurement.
{"formula": "Ba6ZnCo5Si6O24", "space_group": "P1", "property": "band gap", "method": {"name": "HSE06, without phonons or spin–orbit coupling", "program": "dft", "known_error": "In our tests on 44 magnetic insulators of 3d metals, HSE06 missed the measured gap, mostly an edge of absorption, by 0.7 eV on average, and was usually too wide."}, "notes": ["Excitations within a partly filled d shell can absorb light far below this gap.", "The remaining notes are on the crystal's structure and ground state.", "r²SCAN+U can choose the wrong magnetic order, or give one to a crystal that really has none."], "caution": "The crystal's structure or ground state is in some doubt; see the notes after the results.", "structure": {"cell": {"a": 8.691, "b": 9.121, "c": 9.127, "alpha": 60.12, "beta": 89.98, "gamma": 90}, "sites": [["Ba", "1a", 0, 0, 0], ["Ba", "1a", 0.005, 0.3318, 0.3386], ["Ba", "1a", 0.0369, 0.6652, 0.6716], ["Ba", "1a", 0.5002, 0.332, 0.3358], ["Ba", "1a", 0.505, -0.0009, 0.0047], ["Ba", "1a", 0.5365, 0.6626, 0.6725], ["Zn", "1a", 0.3146, 0.3355, 0.9891], ["Co", "1a", 0.3155, 0.679, 0.3422], ["Co", "1a", 0.3171, 0.9796, 0.6835], ["Co", "1a", 0.8142, 0.3507, 0.6583], ["Co", "1a", 0.8163, 0.6527, 0.9999], ["Co", "1a", 0.8166, 0.993, 0.3568], ["Si", "1a", 0.2125, 0.0061, 0.3427], ["Si", "1a", 0.2133, 0.651, 0.0124], ["Si", "1a", 0.2144, 0.3363, 0.6595], ["Si", "1a", 0.7142, 0.3235, 1.0017], ["Si", "1a", 0.713, 0.6786, 0.3301], ["Si", "1a", 0.7122, 0.9928, 0.6851], ["O", "1a", 0.0346, 0.3847, 0.6042], ["O", "1a", 0.0348, 0.5921, 0.0194], ["O", "1a", 0.0352, 0.0115, 0.3995], ["O", "1a", 0.2267, 0.8569, 0.9108], ["O", "1a", 0.2235, 0.9058, 0.2366], ["O", "1a", 0.2304, 0.2321, 0.8652], ["O", "1a", 0.2734, 0.2232, 0.5771], ["O", "1a", 0.2699, 0.202, 0.2293], ["O", "1a", 0.272, 0.5695, 0.2074], ["O", "1a", 0.3061, 0.5767, 0.9074], ["O", "1a", 0.3063, 0.5156, 0.5847], ["O", "1a", 0.3095, 0.9017, 0.5184], ["O", "1a", 0.5346, 0.7378, 0.3242], ["O", "1a", 0.535, 0.9341, 0.746], ["O", "1a", 0.5348, 0.3152, 0.9537], ["O", "1a", 0.7248, 0.0979, 0.4792], ["O", "1a", 0.7291, 0.4239, 0.1075], ["O", "1a", 0.7262, 0.4726, 0.43], ["O", "1a", 0.7657, 0.1082, 0.767], ["O", "1a", 0.7752, 0.129, 0.1128], ["O", "1a", 0.7714, 0.7617, 0.1347], ["O", "1a", 0.8075, 0.7499, 0.4364], ["O", "1a", 0.8054, 0.4304, 0.8221], ["O", "1a", 0.8115, 0.8183, 0.7578]], "relaxed_in": "r²SCAN+U (U = 2.3 eV on Co)", "starting_structure": "a calculated one from the Alexandria database"}, "values": {"band_gap_eV": 4.43, "gap_type": "direct", "valence_top_at": "Γ", "conduction_bottom_at": "Γ", "least_direct_gap_eV": 4.43, "sizes_of_the_largest_moments_within_atomic_spheres_μB": {"Co": 2.51}}, "ground_state": {"method": "r²SCAN+U", "program": "dft", "energy_above_hull_meV_per_atom": 16, "band_gap_eV": 3.57, "magnetic_order": "ferrimagnetic", "kind_of_order_is_decided_in_this_method": false}, "notes_on_the_results": {"notes": ["Both edges belong to the minority spin.", "The remaining notes are on the crystal's structure and ground state.", "The magnetic order is undecided, since the lowest states are too close to rank with confidence."]}, "run_times": {"this_property": ["HSE06 single point with band energies (42 atoms, 8 k-points, bands at 4 k-points, spin-polarised): 5.1 min on 16 vCPUs (Intel Xeon)."]}}